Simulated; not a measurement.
{"formula": "Fe3Rh3Pd2", "space_group": "Immm", "property": "magnetic ground state among collinear orders", "method": {"name": "r²SCAN", "program": "dft", "known_error": "On metals of V to Ni other than oxides and halides in our tests, it told rightly whether a magnet has a net moment or is an antiferromagnet in 82 of 96, made strong magnets' net moments 14% too large on average, and gave moments to 13 of 22 that have no magnetic order. Its competing phases and elements may have used any of our builds. Put on one zero, their energies agreed within 0.13 meV per atom in nine of ten, but about one magnetic run in fifty ended in another state."}, "notes": ["The moments are spins alone, and a site's is that within a sphere whose radius is about 0.4 of its atom's shortest bond.", "A label such as Fe1 counts that element's sites, in the structure's order.", "Moments that are too large can reverse the polarisation's sign, as they do in iron.", "r²SCAN puts the magnetic metals Cr, Fe and Co too low in energy beside many of their compounds, so one that has been made can seem unstable, most of all where that element is among its competing phases.", "In our tests r²SCAN made most magnetic metals' net moments too large, a few by over half. A weak moment can be several times too large, and even a large one may not be real."], "caution": "Some of these results are doubtful; see the notes after them.", "structure": {"cell": {"a": 3.07, "b": 4.261, "c": 17.002}, "sites": [["Fe", "2a", 0, 0, 0], ["Fe", "4j", 0.5, 0, 0.3779], ["Rh", "2c", 0.5, 0.5, 0], ["Rh", "4j", 0.5, 0, 0.1207], ["Pd", "4i", 0, 0, 0.2625]], "relaxed_in": "r²SCAN", "starting_structure": "a calculated one from the Alexandria database"}, "values": {"magnetic_order": "ferromagnetic", "kind_of_order_is_decided_in_this_method": true, "net_moment_μB_per_formula_unit": 14.08, "magnetisation_T": 1.48, "site_moments_μB": {"Fe1": 3.47, "Fe2": 3.45, "Rh1": 1.12, "Rh2": 1.08, "Pd": 0.39}, "spin_polarisation_at_fermi_level_percent": -57, "list_of_orders": [{"order": "parallel spins", "energy_meV_per_magnetic_atom": 0}, {"order": "spins opposed in none of the Fe1–Fe2 pairs at 2.98 Å, none of the Fe1–Fe1 pairs at 3.07 Å, all of the Fe2–Fe2 pairs at 5.08 Å and all of the Fe1–Fe2 pairs at 6.61 Å", "energy_meV_per_magnetic_atom": 51}, {"order": "spins opposed in none of the Fe1–Fe2 pairs at 2.98 Å, half of the Fe1–Fe1 pairs at 3.07 Å, 1/4 of the Fe2–Fe2 pairs at 5.08 Å and 1/4 of the Fe1–Fe2 pairs at 6.61 Å", "energy_meV_per_magnetic_atom": 122}, {"order": "spins opposed in all of the Fe1–Fe2 pairs at 2.98 Å, all of the Fe1–Fe1 pairs at 3.07 Å, half of the Fe2–Fe2 pairs at 5.08 Å and half of the Fe1–Fe2 pairs at 6.61 Å", "energy_meV_per_magnetic_atom": 187}]}, "ground_state": {"method": "r²SCAN", "program": "dft", "energy_above_hull_meV_per_atom": 50}, "notes_on_the_results": {"notes": ["By their coarse meshes of k-points, the list's energies can be several meV off.", "The polarisation is averaged over about 0.1 eV, and is negative since it favours the minority spin.", "In a separate calculation of its elastic constants at 0 K, a strain lowered the structure's energy, so it came out mechanically unstable. These values are for it undistorted.", "The crystal's relaxation moved far from the starting structure.", "This is the lowest state found from 18 collinear starts. The list's distances and energies, per Fe, are from rougher runs with fewer k-points, on the structure relaxed from parallel spins. With the two compared states relaxed and with the full k-points, the best other state lies 50 meV per Fe higher. The list leaves out further states, from +163 up.", "The ground state leaves out spin–orbit coupling, which is strong on Rh, and can change or remove the moments, and with them the order and any gap."]}}